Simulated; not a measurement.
{"material": "monolayer MoTe₂ on TaN(110)", "family": "contacts to monolayer semiconductors", "design": {"channel": "MoTe2", "contact": "TaN", "face": "(110)"}, "system": "monolayer MoTe₂ on TaN(110)", "channel": "MoTe₂", "contact": "TaN", "contact_structure": "rock salt", "contact_face": "(110)", "method": "One unstrained sheet on a slab of the contact, relaxed in r²SCAN+rVV10 by our DFT code, with 0.1 eV of Gaussian smearing, from a structure that the learned potential PET-MAD had chosen and relaxed. The free sheet's HSE06 band edges, with spin–orbit shifts from r²SCAN in VASP, are placed by the electrostatic potential at the sheet's innermost atoms. The values are the cells' weighted mean.", "check_against_measurements": {"summary": "Against published spectra of 18 monolayers on clean conductors (such as those of Bruix et al.), hole barriers were 0.20 eV off (root mean square, and 0.64 at worst), and the change from one channel to another 0.13 eV off, while three monolayer transistors' electron barriers (Xing et al. and Liu et al.) were 0.16 to 0.63 eV under the calculated ones. The change from one contact to another is much less sure: in those spectra it was 0.23 eV off, no better than predicting no change (0.20), and in devices, mostly of thicker flakes that were calculated as one sheet, it was 0.34 eV off against 0.42, a gain that rests on one laboratory's series, with only 5 of 14 large calculated changes measured at half their size or more. One more measured contact gave no result, as its relaxation didn't settle. A later comparison, with one spectrum each of MoSSe, WSSe, PtTe₂, phosphorene, arsenene and PbI₂ (such as that of Sakano et al.), was worse: their hole barriers were 0.38 eV off (0.73 for phosphorene), and a change of channel 0.41 eV, against 0.73 for predicting none. Beyond those, only the dichalcogenides of Mo and W, PtSe₂, InSe and GaSe were compared. The other properties, the metallic compounds and most of the other contacts weren't.", "properties": {"electron barrier": {"bar": "missed, with an error of 0.23 eV in a change of contact in spectra, against 0.20 for predicting no change, though it met the bar in devices and, over all the spectra, for a change of channel", "least_change_taken_as_resolved": "0.45 eV"}, "hole barrier": {"bar": "missed, with an error of 0.23 eV in a change of contact in spectra, against 0.20 for predicting no change, though it met the bar in devices and, over all the spectra, for a change of channel", "least_change_taken_as_resolved": "0.45 eV"}}, "failed": {"a barrier's change between two contacts, against spectra": "an error in a change of 0.23 eV, against a bar of 0.40 and 0.20 for predicting no change, though it beat that against devices"}}, "limits": "This is an ideal, clean and static contact to an undoped sheet, unlike a metal that is evaporated straight onto one. The free sheet's edges are moved rigidly, which leaves out the contact's screening of the gap and the mixing of their states. Barriers read from transistors can be far lower. Only pure Fe, Co and Ni have spin, and no charge density wave is looked for, though a contact's free top layer can relax into one. The sheet can shift one thin slab's work function by up to about 0.3 eV.", "caution": "Some of these results are doubtful; see the notes after them.", "definitions": "The electron barrier is the sheet's conduction edge less the Fermi level, and the hole barrier the Fermi level less its valence edge. The spacing is between the two facing planes of atoms. The work of separation parts the two without letting either relax.", "free_sheet": {"structure": "2H", "lattice_A": [3.539, 3.539], "ionisation_energy_eV": 5.079, "electron_affinity_eV": 3.703}, "values": {"electron_barrier_eV": 0.439, "hole_barrier_eV": 0.937, "work_function_of_slab_underside_eV": 4.404, "vacuum_level_change_on_adding_sheet_eV": -0.316, "rigid_work_of_separation_J_per_m2": 1.446, "spacing_between_outer_planes_A": 2.79}, "cells": [{"contact_thickness": "6 planes", "contact_strains": [0.0083, -0.012], "area_A2": 54.23, "weight": 0.5, "values": {"electron_barrier_eV": 0.434, "hole_barrier_eV": 0.942, "work_function_of_slab_underside_eV": 4.224, "vacuum_level_change_on_adding_sheet_eV": -0.14, "rigid_work_of_separation_J_per_m2": 1.422, "spacing_between_outer_planes_A": 2.792}, "largest_force_eV_per_A": 0.036, "structure_from_learned_potential": {"cell_A": [[-0.0, 6.129, 0.0], [-8.847, -3.065, 0.0], [0.0, 0.0, 28.173]], "symbols": ["Mo", "Te", "Te", "Mo", "Te", "Te", "Mo", "Te", "Te", "Mo", "Te", "Te", "Mo", "Te", "Te", "Ta", "Ta", "Ta", "Ta", "N", "N", "N", "N", "Ta", "Ta", "Ta", "Ta", "N", "N", "N", "N", "Ta", "Ta", "Ta", "Ta", "N", "N", "N", "N", "Ta", "Ta", "Ta", "Ta", "N", "N", "N", "N", "Ta", "Ta", "Ta", "Ta", "N", "N", "N", "N", "Ta", "Ta", "Ta", "Ta", "N", "N", "N", "N"], "positions_A": [[-7.289, 5.4, 19.252], [-7.265, 7.61, 20.958], [-7.319, 7.633, 17.66], [-3.793, 5.7, 19.287], [-3.71, 7.665, 21.112], [-3.816, 7.664, 17.31], [-5.388, 8.743, 19.276], [-5.495, 10.723, 21.098], [-5.402, 10.736, 17.403], [-0.259, 5.764, 19.315], [-0.201, 7.671, 21.173], [-0.159, 7.646, 17.237], [-1.942, 8.473, 19.236], [-1.989, 10.641, 20.985], [-1.96, 10.687, 17.605], [0.084, 0.004, 14.756], [-4.58, 0.003, 14.795], [0.092, 3.053, 14.745], [-4.589, 3.068, 14.792], [-2.254, -0.007, 14.776], [-6.678, 0.006, 14.92], [-2.245, 3.072, 14.772], [-6.679, 3.063, 14.925], [-6.586, 1.536, 13.462], [-2.098, 4.598, 13.484], [-6.595, -1.531, 13.46], [-2.162, 1.533, 13.501], [0.07, 4.596, 13.183], [-4.351, -1.533, 13.248], [0.025, 1.53, 13.222], [-4.346, 1.535, 13.236], [-4.424, 0.0, 11.598], [0.0, 3.065, 11.598], [-4.424, 3.065, 11.598], [0.0, 0.0, 11.598], [-6.635, 0.0, 11.85], [-2.212, 3.065, 11.85], [-6.635, 3.065, 11.85], [-2.212, 0.0, 11.85], [-2.212, 4.597, 10.27], [-6.635, -1.532, 10.27], [-2.212, 1.532, 10.27], [-6.635, 1.532, 10.27], [-4.424, -1.532, 10.02], [0.0, 1.532, 10.02], [-4.424, 1.532, 10.02], [0.0, 4.597, 10.02], [0.0, 3.065, 8.411], [-4.424, 3.065, 8.411], [0.0, 0.0, 8.411], [-4.424, 0.0, 8.411], [-2.212, 3.065, 8.661], [-6.635, 3.065, 8.661], [-2.212, 0.0, 8.661], [-6.635, 0.0, 8.661], [-6.635, -1.532, 7.154], [-2.212, 1.532, 7.154], [-6.635, 1.532, 7.154], [-2.212, 4.597, 7.154], [0.0, 1.532, 7.0], [-4.424, 1.532, 7.0], [0.0, 4.597, 7.0], [-4.424, -1.532, 7.0]]}, "structure_after_dft": {"cell_A": [[-0.0, 6.129, 0.0], [-8.847, -3.065, 0.0], [0.0, 0.0, 28.173]], "symbols": ["Mo", "Te", "Te", "Mo", "Te", "Te", "Mo", "Te", "Te", "Mo", "Te", "Te", "Mo", "Te", "Te", "Ta", "Ta", "Ta", "Ta", "N", "N", "N", "N", "Ta", "Ta", "Ta", "Ta", "N", "N", "N", "N", "Ta", "Ta", "Ta", "Ta", "N", "N", "N", "N", "Ta", "Ta", "Ta", "Ta", "N", "N", "N", "N", "Ta", "Ta", "Ta", "Ta", "N", "N", "N", "N", "Ta", "Ta", "Ta", "Ta", "N", "N", "N", "N"], "positions_A": [[-7.489, 7.271, 19.362], [-7.527, 9.297, 21.184], [-7.68, 9.336, 17.614], [-3.929, 7.277, 19.458], [-3.996, 9.355, 21.178], [-4.019, 9.31, 17.591], [-5.789, 10.331, 19.361], [-5.749, 12.361, 21.181], [-5.599, 12.402, 17.617], [-0.5, 7.272, 19.459], [-0.436, 9.354, 21.176], [-0.412, 9.308, 17.595], [-2.217, 10.382, 19.37], [-2.216, 12.356, 21.265], [-2.216, 12.425, 17.626], [0.341, 0.003, 14.811], [-4.763, 0.003, 14.807], [0.109, 3.068, 14.791], [-4.533, 3.067, 14.788], [-2.212, 0.004, 14.686], [-6.758, -0.003, 14.96], [-2.211, 3.053, 14.724], [-6.513, 3.064, 14.964], [-6.646, 1.535, 13.413], [-2.211, 4.615, 13.499], [-6.624, -1.531, 13.411], [-2.212, 1.511, 13.479], [-0.061, 4.591, 13.217], [-4.36, -1.537, 13.215], [-0.049, 1.534, 13.224], [-4.376, 1.534, 13.222], [-4.424, 0.0, 11.563], [0.0, 3.065, 11.563], [-4.424, 3.065, 11.563], [0.0, 0.0, 11.563], [-6.635, 0.0, 11.817], [-2.212, 3.065, 11.817], [-6.635, 3.065, 11.817], [-2.212, 0.0, 11.817], [-2.212, 4.597, 10.26], [-6.635, -1.532, 10.26], [-2.212, 1.532, 10.26], [-6.635, 1.532, 10.26], [-4.424, -1.532, 9.984], [0.0, 1.532, 9.984], [-4.424, 1.532, 9.984], [0.0, 4.597, 9.984], [0.0, 3.065, 8.339], [-4.424, 3.065, 8.339], [0.0, 0.0, 8.339], [-4.424, 0.0, 8.339], [-2.212, 3.065, 8.645], [-6.635, 3.065, 8.645], [-2.212, 0.0, 8.645], [-6.635, 0.0, 8.645], [-6.635, -1.532, 7.129], [-2.212, 1.532, 7.129], [-6.635, 1.532, 7.129], [-2.212, 4.597, 7.129], [0.0, 1.532, 6.909], [-4.424, 1.532, 6.909], [0.0, 4.597, 6.909], [-4.424, -1.532, 6.909]]}}, {"contact_thickness": "7 planes", "contact_strains": [0.0083, -0.012], "area_A2": 54.23, "weight": 0.5, "values": {"electron_barrier_eV": 0.444, "hole_barrier_eV": 0.932, "work_function_of_slab_underside_eV": 4.584, "vacuum_level_change_on_adding_sheet_eV": -0.491, "rigid_work_of_separation_J_per_m2": 1.47, "spacing_between_outer_planes_A": 2.788}, "largest_force_eV_per_A": 0.056, "structure_from_learned_potential": {"cell_A": [[-0.0, 6.129, 0.0], [-8.847, -3.065, 0.0], [0.0, 0.0, 29.73]], "symbols": ["Mo", "Te", "Te", "Mo", "Te", "Te", "Mo", "Te", "Te", "Mo", "Te", "Te", "Mo", "Te", "Te", "Ta", "Ta", "Ta", "Ta", "N", "N", "N", "N", "Ta", "Ta", "Ta", "Ta", "N", "N", "N", "N", "Ta", "Ta", "Ta", "Ta", "N", "N", "N", "N", "Ta", "Ta", "Ta", "Ta", "N", "N", "N", "N", "Ta", "Ta", "Ta", "Ta", "N", "N", "N", "N", "Ta", "Ta", "Ta", "Ta", "N", "N", "N", "N", "Ta", "Ta", "Ta", "Ta", "N", "N", "N", "N"], "positions_A": [[-10.78, 2.344, 20.792], [-10.826, 4.512, 22.541], [-10.795, 4.559, 19.163], [-7.278, 2.337, 20.808], [-7.255, 4.546, 22.515], [-7.31, 4.569, 19.217], [-9.095, 5.766, 20.872], [-9.037, 7.674, 22.73], [-8.997, 7.648, 18.792], [-3.784, 2.636, 20.843], [-3.701, 4.602, 22.667], [-3.809, 4.6, 18.864], [-5.379, 5.681, 20.832], [-5.484, 7.66, 22.655], [-5.391, 7.674, 18.954], [0.097, -0.012, 16.309], [-4.598, 0.003, 16.361], [0.089, 3.069, 16.32], [-4.588, 3.068, 16.365], [-2.245, 0.007, 16.336], [-6.681, -0.003, 16.491], [-2.254, 3.058, 16.339], [-6.678, 3.07, 16.487], [-6.619, 1.534, 15.013], [-2.199, 4.598, 15.052], [-6.614, -1.53, 15.014], [-2.135, 1.533, 15.037], [-0.008, 4.595, 14.772], [-4.378, -1.53, 14.781], [0.033, 1.532, 14.732], [-4.379, 1.532, 14.794], [-4.424, 0.0, 13.141], [0.0, 3.065, 13.141], [-4.424, 3.065, 13.141], [0.0, 0.0, 13.141], [-6.635, 0.0, 13.434], [-2.212, 3.065, 13.434], [-6.635, 3.065, 13.434], [-2.212, 0.0, 13.434], [-2.212, 4.597, 11.847], [-6.635, -1.532, 11.847], [-2.212, 1.532, 11.847], [-6.635, 1.532, 11.847], [-4.424, -1.532, 11.539], [0.0, 1.532, 11.539], [-4.424, 1.532, 11.539], [0.0, 4.597, 11.539], [0.0, 3.065, 10.019], [-4.424, 3.065, 10.019], [0.0, 0.0, 10.019], [-4.424, 0.0, 10.019], [-2.212, 3.065, 10.168], [-6.635, 3.065, 10.168], [-2.212, 0.0, 10.168], [-6.635, 0.0, 10.168], [-6.635, -1.532, 8.447], [-2.212, 1.532, 8.447], [-6.635, 1.532, 8.447], [-2.212, 4.597, 8.447], [0.0, 1.532, 8.524], [-4.424, 1.532, 8.524], [0.0, 4.597, 8.524], [-4.424, -1.532, 8.524], [-4.424, 3.065, 7.099], [0.0, 0.0, 7.099], [-4.424, 0.0, 7.099], [0.0, 3.065, 7.099], [-6.635, 3.065, 7.0], [-2.212, 0.0, 7.0], [-6.635, 0.0, 7.0], [-2.212, 3.065, 7.0]]}, "structure_after_dft": {"cell_A": [[-0.0, 6.129, 0.0], [-8.847, -3.065, 0.0], [0.0, 0.0, 29.73]], "symbols": ["Mo", "Te", "Te", "Mo", "Te", "Te", "Mo", "Te", "Te", "Mo", "Te", "Te", "Mo", "Te", "Te", "Ta", "Ta", "Ta", "Ta", "N", "N", "N", "N", "Ta", "Ta", "Ta", "Ta", "N", "N", "N", "N", "Ta", "Ta", "Ta", "Ta", "N", "N", "N", "N", "Ta", "Ta", "Ta", "Ta", "N", "N", "N", "N", "Ta", "Ta", "Ta", "Ta", "N", "N", "N", "N", "Ta", "Ta", "Ta", "Ta", "N", "N", "N", "N", "Ta", "Ta", "Ta", "Ta", "N", "N", "N", "N"], "positions_A": [[-11.08, 4.229, 20.916], [-11.08, 6.204, 22.809], [-11.081, 6.273, 19.17], [-7.512, 4.18, 20.91], [-7.546, 6.212, 22.725], [-7.694, 6.249, 19.166], [-9.369, 7.256, 21.003], [-9.301, 9.332, 22.726], [-9.278, 9.286, 19.138], [-3.945, 4.192, 21.003], [-4.011, 6.266, 22.727], [-4.033, 6.222, 19.138], [-5.798, 7.244, 20.91], [-5.766, 9.276, 22.726], [-5.617, 9.312, 19.164], [0.094, 0.004, 16.348], [-4.528, 0.008, 16.34], [0.333, 3.068, 16.363], [-4.774, 3.065, 16.363], [-2.214, -0.011, 16.273], [-6.52, 0.002, 16.507], [-2.21, 3.071, 16.232], [-6.771, 3.064, 16.512], [-6.618, 1.54, 14.964], [-2.22, 4.575, 15.021], [-6.644, -1.53, 14.967], [-2.211, 1.555, 15.041], [-0.037, 4.606, 14.762], [-4.385, -1.527, 14.76], [-0.051, 1.52, 14.752], [-4.367, 1.523, 14.75], [-4.424, 0.0, 13.093], [0.0, 3.065, 13.093], [-4.424, 3.065, 13.093], [0.0, 0.0, 13.093], [-6.635, 0.0, 13.386], [-2.212, 3.065, 13.386], [-6.635, 3.065, 13.386], [-2.212, 0.0, 13.386], [-2.212, 4.597, 11.794], [-6.635, -1.532, 11.794], [-2.212, 1.532, 11.794], [-6.635, 1.532, 11.794], [-4.424, -1.532, 11.498], [0.0, 1.532, 11.498], [-4.424, 1.532, 11.498], [0.0, 4.597, 11.498], [0.0, 3.065, 9.974], [-4.424, 3.065, 9.974], [0.0, 0.0, 9.974], [-4.424, 0.0, 9.974], [-2.212, 3.065, 10.156], [-6.635, 3.065, 10.156], [-2.212, 0.0, 10.156], [-6.635, 0.0, 10.156], [-6.635, -1.532, 8.46], [-2.212, 1.532, 8.46], [-6.635, 1.532, 8.46], [-2.212, 4.597, 8.46], [0.0, 1.532, 8.451], [-4.424, 1.532, 8.451], [0.0, 4.597, 8.451], [-4.424, -1.532, 8.451], [-4.424, 3.065, 7.081], [0.0, 0.0, 7.081], [-4.424, 0.0, 7.081], [0.0, 3.065, 7.081], [-6.635, 3.065, 6.986], [-2.212, 0.0, 6.986], [-6.635, 0.0, 6.986], [-2.212, 3.065, 6.986]]}}], "notes_on_the_results": {"notes": ["the sheet is chemically bound, by over 1 J/m², so mixed states may lie in its gap, and the barriers only say where the free sheet's edges would lie"]}, "run_times": ["starting structure from the learned potential PET-MAD, 2 runs (63 to 71 atoms): 57 to 67 s each on 16 vCPUs (AMD EPYC).", "r²SCAN+rVV10 relaxation in our DFT code, 3 runs (63 to 71 atoms): 479 to 1,399 s each on 16 vCPUs (AMD EPYC, Intel Xeon).", "r²SCAN+rVV10 single point in our DFT code (63 atoms): 95 s on 16 vCPUs (AMD EPYC).", "r²SCAN+rVV10 single points on the whole and its two parts in our DFT code, 2 runs (63 to 71 atoms): 84 to 123 s each on 16 vCPUs (AMD EPYC).", "r²SCAN+rVV10 single point in our DFT code (71 atoms): 75 s on 60 vCPUs (AMD EPYC)."]}